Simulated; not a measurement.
{"formula": "Rh2SnTe", "space_group": "P2_1/c", "property": "Bader charges", "method": {"name": "r²SCAN, with Bader's analysis of the density", "program": "our DFT code", "known_error": "In our tests on over 100 crystals, our DFT code's and VASP's mean charges of an element differed by 0.01 e in the median, and by about 0.3 e at most, in perchlorates, where our DFT code's match a calculation with all the electrons."}, "notes": ["Sites are numbered by element in the order of the structure's list, and are given only where an element's atoms differ by 0.05 e or more.", "A Bader charge is not an oxidation state: in a salt it's usually smaller, and in an alloy it also counts how the atoms share the space.", "Our own script averages the atoms' charges, and gives any maximum of the density on a bond between two like atoms of a non-metal or metalloid to those atoms.", "Electrons between the atoms, as in an electride, count as an atom's unless the density has a maximum there.", "The values leave out spin–orbit coupling."], "structure": {"cell": {"a": 7.889, "b": 6.412, "c": 5.968, "beta": 90.11}, "sites": [["Rh", "4e", 0.121, 0.1995, 0.0086], ["Rh", "4e", 0.3706, 0.6959, 0.4942], ["Sn", "4e", 0.3797, 0.0994, 0.2988], ["Te", "4e", 0.1327, 0.5843, 0.1995]], "relaxed_in": "r²SCAN", "starting_structure": "a calculated one from the Alexandria database"}, "values": {"mean_charges_e": {"Rh": -0.43, "Sn": 0.67, "Te": 0.19}, "charges_of_unlike_sites_e": {"Rh1": -0.35, "Rh2": -0.52}, "mean_basin_volumes_Å3": {"Rh": 17.9, "Sn": 18.4, "Te": 21.3}}, "ground_state": {"method": "r²SCAN", "program": "our DFT code", "energy_above_hull_meV_per_atom": 27, "magnetic_order": "none"}, "run_times": {"this_property": ["Our DFT code, r²SCAN single point with Bader charges (16 atoms, 280 k-points): 43 s on 16 vCPUs (Intel Xeon)."]}}